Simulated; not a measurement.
{"film": "amorphous Ga–Zn oxide (Ga:Zn = 1:1)", "defect": "none", "method": "Plane-wave PAW DFT in VASP 6.6.1, with the potentials In_d, Ga_d_GW, Zn, O and H, at 450 eV, in a periodic amorphous cell of about 72 metal atoms, made self-consistent at the one k-point (¼, ¼, ¼). Each run begins with a rough one in PBEsol, which in a charged cell gives a BRMIX warning, as it starts from neutral atoms. Every run is a single point at a structure that r²SCAN relaxed in our DFT code, in a cell that a learned potential had quenched. The O K edge is the absorption of X-rays by one O's 1s electron, in the dipole approximation, as the mean of three polarisations. The cell is made self-consistent, without spin, with a whole 1s electron or half of one taken from that O and from the cell, in the meta-GGA r²SCAN or LAK. With that density held, the empty levels are found at four special k-points. A line's energy is its level, plus the cost in total energy of the whole hole in the same functional, plus one constant for each method, which puts crystalline ZnO's highest peak at 537.6 eV, the median of seven published spectra, which span 1.1 eV. Lines are Gaussians, 1 eV wide at half height, and there are no vibrations or excitations of a second electron. Everything is for 528 to 548 eV. The edge is where the cross-section first reaches 0.25 Mb, the mean energy is weighted by it, and a peak is a maximum that stands out by 3% of the highest. An initial-state shift is the depth of r²SCAN's 1s level with no hole, less the mean in the perfect cell. The O were drawn at random. In, Ga and Zn count as bonded to O within 2.65, 2.35 and 2.5 Å, and to H within 2.45, 2.2 and 2.25, and H to O within 1.3.", "film's_making": "The film is modelled by 8 cubic, periodic and stoichiometric cells of 162 atoms, with no surface and no hydrogen of their own. A learned potential cooled each from a melt, at 10 K/ps from 1,900 to 700 K, at no pressure. r²SCAN relaxed the cells to zero pressure, though a cube keeps a shear stress of about 1 GPa, and aged them: it put a vacancy (neutral, and +2) or a proton at each O, or a hydride beside each metal atom, relaxed, undid that and relaxed again, and kept any form that was over 0.04 eV lower with no O–O or metal–metal bond. A wider search can still find lower ones. A sputtered or ALD film isn't made so, and its structure may differ.", "known_errors": "At three sites in r²SCAN with a whole hole, a 3×3×3 mesh in place of the four k-points changed the cross-section by 1% on average, and moved the edge and peaks by at most 0.1 eV, though a faint peak can come or go. No larger cell was tried, and no second code has repeated a spectrum.", "lab_check": "Six measured peaks of crystalline β-Ga₂O₃, In₂O₃ and Mg(OH)₂ were compared with our nearest ones. On the scale that we had fixed beforehand, from the highest peaks of ZnO and MgO, r²SCAN's with a whole hole were 1.0 eV off on average, or 30% of the peaks' spacing, which misses our bar of 15%. That matched different peaks of MgO, so after seeing the spectra we set the scale here on ZnO alone. On it the miss is 0.5 eV (15%) with a whole hole in either functional, which is no fresh test. Half a hole does as well on the oxides, but gives no separate first peak in the hydroxide. The heights weren't checked, and we found no measured spectrum of a film like these or of a defect.", "series": "O K edges: perfect cells of amorphous Ga–Zn oxide (Ga:Zn = 1:1)", "cell": {"name": "cell 6", "atoms": "Ga36 Zn36 O90", "side_Å": 12.66, "film's_density_g/cm³": 5.17}, "atoms": [{"O": "atom 97", "neighbours_(and_how_many_O_each_metal_has)": "Ga at 1.81 Å (4 O), Zn at 1.90 Å (4 O), Zn at 1.99 Å (4 O)", "initial-state_shift_in_r²SCAN_eV": -0.07, "cross-section_in_Mb_at_every_0.5_eV_from_528_eV": {"r²SCAN, whole hole": "0.00 0.00 0.00 0.00 0.00 0.00 0.02 0.06 0.15 0.32 0.55 0.74 0.91 1.06 1.25 1.30 1.13 1.05 0.94 0.78 0.63 0.53 0.47 0.40 0.32 0.29 0.28 0.29 0.33 0.36 0.36 0.37 0.36 0.35 0.40 0.45 0.44 0.41 0.42 0.45 0.46"}, "peaks_in_eV_(and_Mb)": {"r²SCAN, whole hole": "535.3 (1.32), 545.6 (0.46)", "r²SCAN, half a hole": "536.6 (1.43)", "LAK, whole hole": "535.2 (1.31), 545.6 (0.46)"}, "edge_eV": {"r²SCAN, whole hole": 532.32, "r²SCAN, half a hole": 532.34, "LAK, whole hole": 532.28}, "mean_energy_eV": {"r²SCAN, whole hole": 538.59, "r²SCAN, half a hole": 538.9, "LAK, whole hole": 538.55}}, {"O": "atom 125", "neighbours_(and_how_many_O_each_metal_has)": "Ga at 1.88 Å (4 O), Ga at 1.89 Å (4 O), Zn at 1.92 Å (4 O)", "initial-state_shift_in_r²SCAN_eV": 0.21, "cross-section_in_Mb_at_every_0.5_eV_from_528_eV": {"r²SCAN, whole hole": "0.00 0.00 0.00 0.00 0.00 0.00 0.00 0.01 0.04 0.13 0.32 0.64 1.01 1.21 1.15 0.97 0.84 0.80 0.90 0.99 0.95 0.79 0.62 0.52 0.52 0.58 0.61 0.55 0.47 0.44 0.42 0.38 0.35 0.35 0.35 0.35 0.36 0.35 0.35 0.35 0.33"}, "peaks_in_eV_(and_Mb)": {"r²SCAN, whole hole": "534.6 (1.22), 537.6 (1.00), 540.9 (0.61)", "r²SCAN, half a hole": "534.8 (1.11), 537.9 (1.24), 540.9 (0.76)", "LAK, whole hole": "534.4 (1.15), 537.5 (0.97), 540.9 (0.59)"}, "edge_eV": {"r²SCAN, whole hole": 532.85, "r²SCAN, half a hole": 532.87, "LAK, whole hole": 532.74}, "mean_energy_eV": {"r²SCAN, whole hole": 538.83, "r²SCAN, half a hole": 539.23, "LAK, whole hole": 538.78}}, {"O": "atom 98", "neighbours_(and_how_many_O_each_metal_has)": "Ga at 1.80 Å (4 O), Zn at 1.91 Å (4 O), Zn at 1.95 Å (5 O)", "initial-state_shift_in_r²SCAN_eV": -0.51, "cross-section_in_Mb_at_every_0.5_eV_from_528_eV": {"r²SCAN, whole hole": "0.00 0.00 0.00 0.00 0.00 0.01 0.03 0.09 0.20 0.40 0.61 0.78 0.93 1.02 1.06 0.97 0.80 0.75 0.76 0.75 0.70 0.60 0.51 0.51 0.57 0.61 0.67 0.64 0.52 0.39 0.33 0.32 0.34 0.34 0.34 0.39 0.43 0.40 0.37 0.39 0.40"}, "peaks_in_eV_(and_Mb)": {"r²SCAN, whole hole": "535.0 (1.06), 541.1 (0.67), 546.0 (0.43)", "r²SCAN, half a hole": "535.1 (1.13), 541.1 (0.87), 545.6 (0.48)", "LAK, whole hole": "535.0 (1.02), 541.0 (0.64), 545.9 (0.43)"}, "edge_eV": {"r²SCAN, whole hole": 532.13, "r²SCAN, half a hole": 532.14, "LAK, whole hole": 532.01}, "mean_energy_eV": {"r²SCAN, whole hole": 538.73, "r²SCAN, half a hole": 539.11, "LAK, whole hole": 538.65}}, {"O": "atom 116", "neighbours_(and_how_many_O_each_metal_has)": "Ga at 1.80 Å (4 O), Zn at 1.98 Å (4 O), Ga at 2.02 Å (5 O)", "initial-state_shift_in_r²SCAN_eV": -0.52, "cross-section_in_Mb_at_every_0.5_eV_from_528_eV": {"r²SCAN, whole hole": "0.00 0.00 0.00 0.00 0.00 0.01 0.05 0.14 0.29 0.49 0.68 0.88 0.99 0.99 1.02 1.00 0.83 0.67 0.59 0.65 0.74 0.65 0.51 0.43 0.45 0.57 0.65 0.64 0.59 0.52 0.42 0.37 0.35 0.32 0.31 0.32 0.33 0.36 0.38 0.39 0.40"}, "peaks_in_eV_(and_Mb)": {"r²SCAN, whole hole": "535.2 (1.02), 538.0 (0.74), 541.2 (0.66)", "r²SCAN, half a hole": "535.2 (1.18), 537.8 (0.90), 541.1 (0.83)", "LAK, whole hole": "535.2 (1.03), 538.0 (0.70), 541.1 (0.63)"}, "edge_eV": {"r²SCAN, whole hole": 531.89, "r²SCAN, half a hole": 532.02, "LAK, whole hole": 531.84}, "mean_energy_eV": {"r²SCAN, whole hole": 538.58, "r²SCAN, half a hole": 538.93, "LAK, whole hole": 538.54}}, {"O": "atom 104", "neighbours_(and_how_many_O_each_metal_has)": "Ga at 1.83 Å (4 O), Ga at 1.86 Å (4 O), Zn at 2.03 Å (4 O)", "initial-state_shift_in_r²SCAN_eV": -0.08, "cross-section_in_Mb_at_every_0.5_eV_from_528_eV": {"r²SCAN, whole hole": "0.00 0.00 0.00 0.00 0.00 0.00 0.01 0.04 0.12 0.31 0.65 0.92 0.96 0.87 0.79 0.80 0.89 0.86 0.73 0.68 0.70 0.76 0.81 0.74 0.66 0.61 0.62 0.63 0.58 0.49 0.42 0.40 0.39 0.37 0.36 0.33 0.32 0.30 0.34 0.37 0.33"}, "peaks_in_eV_(and_Mb)": {"r²SCAN, whole hole": "533.8 (0.97), 536.2 (0.90), 538.9 (0.81), 547.4 (0.37)", "r²SCAN, half a hole": "536.0 (0.96), 539.1 (0.98), 547.0 (0.44)", "LAK, whole hole": "533.8 (0.86), 536.0 (0.90), 539.0 (0.77), 541.3 (0.62), 547.4 (0.37)"}, "edge_eV": {"r²SCAN, whole hole": 532.38, "r²SCAN, half a hole": 532.38, "LAK, whole hole": 532.25}, "mean_energy_eV": {"r²SCAN, whole hole": 538.83, "r²SCAN, half a hole": 539.25, "LAK, whole hole": 538.82}}, {"O": "atom 95", "neighbours_(and_how_many_O_each_metal_has)": "Ga at 1.83 Å (4 O), Ga at 1.87 Å (4 O), Zn at 2.07 Å (4 O)", "initial-state_shift_in_r²SCAN_eV": 0.34, "cross-section_in_Mb_at_every_0.5_eV_from_528_eV": {"r²SCAN, whole hole": "0.00 0.00 0.00 0.00 0.00 0.00 0.00 0.02 0.07 0.17 0.39 0.72 1.01 1.23 1.38 1.36 1.18 0.96 0.84 0.83 0.80 0.72 0.56 0.43 0.37 0.35 0.37 0.37 0.37 0.35 0.31 0.30 0.31 0.31 0.28 0.29 0.32 0.36 0.39 0.39 0.39"}, "peaks_in_eV_(and_Mb)": {"r²SCAN, whole hole": "535.2 (1.40)", "r²SCAN, half a hole": "535.8 (1.45)", "LAK, whole hole": "535.1 (1.41)"}, "edge_eV": {"r²SCAN, whole hole": 532.72, "r²SCAN, half a hole": 532.77, "LAK, whole hole": 532.66}, "mean_energy_eV": {"r²SCAN, whole hole": 538.39, "r²SCAN, half a hole": 538.78, "LAK, whole hole": 538.36}}, {"O": "atom 155", "neighbours_(and_how_many_O_each_metal_has)": "Ga at 1.84 Å (4 O), Ga at 1.86 Å (4 O), Zn at 1.95 Å (4 O)", "initial-state_shift_in_r²SCAN_eV": 0.31, "cross-section_in_Mb_at_every_0.5_eV_from_528_eV": {"r²SCAN, whole hole": "0.00 0.00 0.00 0.00 0.00 0.00 0.00 0.01 0.05 0.13 0.29 0.52 0.83 1.08 1.15 1.18 1.18 1.14 1.24 1.21 0.89 0.67 0.59 0.50 0.43 0.40 0.37 0.34 0.35 0.36 0.36 0.36 0.37 0.37 0.35 0.33 0.32 0.34 0.36 0.37 0.39"}, "peaks_in_eV_(and_Mb)": {"r²SCAN, whole hole": "535.7 (1.19), 537.2 (1.27), 544.0 (0.37)", "r²SCAN, half a hole": "537.5 (1.67)", "LAK, whole hole": "537.1 (1.23), 543.8 (0.37)"}, "edge_eV": {"r²SCAN, whole hole": 532.9, "r²SCAN, half a hole": 532.97, "LAK, whole hole": 532.83}, "mean_energy_eV": {"r²SCAN, whole hole": 538.66, "r²SCAN, half a hole": 539.14, "LAK, whole hole": 538.61}}, {"O": "atom 74", "neighbours_(and_how_many_O_each_metal_has)": "Ga at 1.86 Å (4 O), Ga at 1.88 Å (4 O), Ga at 1.99 Å (5 O)", "initial-state_shift_in_r²SCAN_eV": 0.23, "cross-section_in_Mb_at_every_0.5_eV_from_528_eV": {"r²SCAN, whole hole": "0.00 0.00 0.00 0.00 0.00 0.00 0.00 0.01 0.05 0.12 0.27 0.51 0.77 0.99 1.19 1.22 1.15 1.12 1.11 1.09 0.96 0.77 0.60 0.52 0.55 0.54 0.53 0.51 0.45 0.36 0.30 0.26 0.25 0.26 0.29 0.31 0.32 0.33 0.34 0.35 0.34"}, "peaks_in_eV_(and_Mb)": {"r²SCAN, whole hole": "535.3 (1.24)", "r²SCAN, half a hole": "537.5 (1.51)", "LAK, whole hole": "535.3 (1.24)"}, "edge_eV": {"r²SCAN, whole hole": 532.95, "r²SCAN, half a hole": 533.04, "LAK, whole hole": 532.93}, "mean_energy_eV": {"r²SCAN, whole hole": 538.63, "r²SCAN, half a hole": 539.08, "LAK, whole hole": 538.6}}], "mean_spectrum_of_those_atoms": {"cross-section_in_Mb_at_every_0.5_eV_from_528_eV": {"r²SCAN, whole hole": "0.00 0.00 0.00 0.00 0.00 0.00 0.01 0.05 0.12 0.26 0.47 0.71 0.93 1.06 1.12 1.10 1.00 0.92 0.89 0.87 0.80 0.69 0.58 0.51 0.48 0.49 0.51 0.49 0.46 0.41 0.36 0.34 0.34 0.34 0.33 0.35 0.36 0.36 0.37 0.38 0.38", "r²SCAN, half a hole": "0.00 0.00 0.00 0.00 0.00 0.01 0.02 0.06 0.13 0.24 0.39 0.55 0.71 0.88 1.05 1.12 1.10 1.07 1.11 1.16 1.09 0.94 0.79 0.68 0.64 0.65 0.67 0.66 0.60 0.52 0.46 0.44 0.43 0.41 0.40 0.41 0.40 0.41 0.43 0.43 0.42", "LAK, whole hole": "0.00 0.00 0.00 0.00 0.00 0.00 0.02 0.06 0.14 0.29 0.49 0.72 0.91 1.03 1.10 1.08 0.98 0.89 0.86 0.84 0.75 0.65 0.55 0.48 0.47 0.48 0.49 0.48 0.44 0.40 0.36 0.34 0.33 0.33 0.33 0.35 0.35 0.35 0.36 0.38 0.37"}, "peaks_in_eV_(and_Mb)": {"r²SCAN, whole hole": "535.1 (1.13)", "r²SCAN, half a hole": "535.6 (1.12), 537.5 (1.16)", "LAK, whole hole": "535.1 (1.11)"}, "edge_eV": {"r²SCAN, whole hole": 532.47, "r²SCAN, half a hole": 532.53, "LAK, whole hole": 532.4}, "mean_energy_eV": {"r²SCAN, whole hole": 538.66, "r²SCAN, half a hole": 539.06, "LAK, whole hole": 538.62}}, "run_times": ["r²SCAN ground state, with core levels and field gradients, in VASP (162 atoms): 529 s on 16 vCPUs (AMD EPYC).", "r²SCAN single point with a core hole, and its absorption at that density, in VASP, 8 runs (162 atoms): 1,375 to 2,478 s each on 16 vCPUs (AMD EPYC, Intel Xeon).", "r²SCAN single point with half a core hole, and its absorption at that density, in VASP, 8 runs (162 atoms): 1,492 to 2,124 s each on 16 vCPUs (AMD EPYC, Intel Xeon).", "LAK single point with a core hole, and its absorption at that density, in VASP, 8 runs (162 atoms): 1,249 to 3,135 s each on 16 vCPUs (AMD EPYC, Intel Xeon).", "LAK ground state, with core levels and field gradients, in VASP (162 atoms): 487 s on 16 vCPUs (Intel Xeon)."]}